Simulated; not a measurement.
{"step": "Ti(C2H5)(CH3)Cl2* + H* → Ti(CH3)Cl2* + C2H6*", "face": "γ-TiAl(110)", "about": "Part of a network of reactions for the thermal atomic layer deposition of TiAl on itself. The slab was cut from the crystal at rev-vdW-DF2's lattice (a = 2.808, c = 4.064 Å), and is 8.4 Å thick, with its lowest 57% of atoms held and Al outermost. Its indices are those of the usual four-atom cell, whose a is √2 times that one. In rev-vdW-DF2 it had the lowest surface energy, by only 1 to 3%, of 8 endings of 5 low-index faces that aren't polar, each in its smallest cell, at chemical potentials midway between those of the film's equilibria with its two neighbouring solids. In rev-vdW-DF2's tests of this slab with Cl, CO and an adatom, a finer k-mesh than the energies' moved an energy of adsorption by up to 0.02 eV (1.3%), a wider cell (where the site was the same) by 0.02 eV (1.4%), and more held layers by 0.09 eV (6.0%), where the percentages are of those energies' mean size. The film is taken to be this form of the crystal, though it may grow in another, or be amorphous. The clean slab has no moment in rev-vdW-DF2, but r²SCAN+rVV10 has a magnetic state that is 5 meV an atom lower, which isn't used.", "method": "Plane-wave PAW DFT in our DFT code. rev-vdW-DF2 made the structures and vibrations, from starts that learned potentials proposed, and r²SCAN+rVV10, optB88-vdW and RPBE are single points on those structures. optB88-vdW is close kin to rev-vdW-DF2, so their agreement shows little, and RPBE has no dispersion, so it binds large fragments too weakly. A star marks what is adsorbed. Each fragment is alone in its cell on a clean face, where a film that grows is crowded and rough. Energies are electronic, with no zero-point energy unless they say so. The slab is Al48Ti36, with its lowest 48 atoms held, in a cell of 1.37 nm² by 27.5 Å, with a dipole correction. Its k-mesh is 2×2 shifted for structures and 3×3 for energies, which are extrapolated from a Gaussian smearing of 0.2 eV. Each energy had a search for lower electronic states. rev-vdW-DF2's also tested for a magnet, and the other methods have spin only where it found one. Wavenumbers are with the slab held still, so by the reduced mass the stretch of a bond to one of its atoms is too low, by up to about half where that atom is much the lighter. Reactants and products are each at their lowest found, and apart, from runs that aren't among those timed here. Atoms count as bonded within 1.22 times the sum of their covalent radii plus 0.1 Å, and hollows of different stacking aren't told apart.", "search": "The learned potential PET-MAD began 18 scans and 40 guesses with the bonds half made, and refined the lowest, which it also tried at 24 other places. Another learned potential climbed from 32 copies of the lowest tops. DFT tried 3 of the lowest paths, and a lower one may exist. Moves between sites and conformers are taken to be faster than the step. One calculator jumped between all these structures, which is the likely cause of any warning on its trajectory's energy.", "known_errors": ["Against 15 barriers of small molecules on Ru, Rh, Ir and NiAl, derived from measurements (three are those of functionals that match molecular beams, one of them RPBE), the mean absolute error was 0.41 eV (46% of the mean size) in rev-vdW-DF2, 0.50 (55%) in r²SCAN+rVV10, 0.35 (39%) in optB88-vdW and 0.16 (18%) in RPBE. On average rev-vdW-DF2 put the 7 from the gas 0.56 eV (77%) too low, the 5 splittings on the surface 0.29 eV (31%) too low and the 3 recombinations 0.28 eV (22%) too high. In rev-vdW-DF2, 29 differences between them of over 0.2 eV (0.87 on average) were 58% off, and 86% had the right sign. So rev-vdW-DF2 missed our pass mark (0.2 eV and 25%, with differences under 50% off and 85% right in sign). RPBE met it. Trends between faces are barely tested. No measured case had a halogen, a precursor or a large ligand, or was on Mo or a silicide.", "In all 26 whole reactions that were checked against tabulated enthalpies (of metal halides, carbonyls and RuO₄), all four methods put the way from the gaseous precursor to the film too far uphill, by a mean 1.6 to 1.9 eV a molecule (47% to 57% of the mean size). Their spread doesn't show this error, and how it's shared among the steps is unknown.", "A random 162 steps were searched again on PET-MAD alone, about three times as hard and from another seed. In rev-vdW-DF2 its top was over 0.1 eV lower (about 14% of a typical barrier) in 24, and that much higher in 11. Only 10 of the lower ones were converged saddles that lead to the products, and those were at most 0.5 eV lower.", "As a test of the program alone, VASP made r²SCAN+rVV10 single points on the same structures for 1099 steps of smaller fragments without spin. Its barriers differed from our DFT code's by a mean 0.004 eV (0.6% of their mean size), and by at most 0.03."], "outcome": "The top is a saddle that was converged on DFT's forces, with a negative curvature along its mode. DFT relaxations from its two sides gave the structures before and after it. Those could stop at 0.05 eV/Å, so either may be a shelf and no true minimum.", "top_above_the_reactants_eV": {"rev-vdW-DF2": 1.39, "r²SCAN+rVV10": 1.47, "optB88-vdW": 1.37, "RPBE": 1.17, "range": "0.30 eV, 22% of their mean size (0.10 eV without RPBE)"}, "reaction_energy_eV": {"rev-vdW-DF2": 0.17, "r²SCAN+rVV10": 0.28, "optB88-vdW": 0.16, "RPBE": -0.41, "range": "0.69 eV, 271% of their mean size (0.12 eV without RPBE)", "signs": "differ, but only by RPBE's"}, "rates": {"about": "By transition-state theory, at kT/h over the highest in free energy of the top and the two sides, with no tunnelling, diffusion or count of equivalent paths. Where two fragments meet, a constant is per site, and is to be multiplied by both coverages. The adsorbate's atoms vibrate harmonically on a rigid slab, with imaginary modes and those under 50 cm⁻¹ raised to that, which understates the entropy of what is loosely bound.", "°C": [200, 300, 400], "forward": {"rev-vdW-DF2_zero_point_change_to_the_top_eV": -0.03, "rev-vdW-DF2_prefactor_over_the_top_at_300_°C_per_s": "2.4e+13", "log10_rate_constant_per_s": {"rev-vdW-DF2": [-1.1, 1.4, 3.3], "r²SCAN+rVV10": [-2.0, 0.7, 2.7], "optB88-vdW": [-1.0, 1.6, 3.4], "RPBE": [1.2, 3.4, 4.9], "range": [3.2, 2.7, 2.2], "range_without_RPBE": [1.0, 0.9, 0.7]}}, "backward": {"rev-vdW-DF2_zero_point_change_to_the_top_eV": -0.13, "rev-vdW-DF2_prefactor_over_the_top_at_300_°C_per_s": "2.7e+10", "log10_rate_constant_per_s": {"rev-vdW-DF2": [-1.1, 0.9, 2.3], "r²SCAN+rVV10": [-0.9, 1.1, 2.5], "optB88-vdW": [-1.1, 0.9, 2.3], "RPBE": [-5.0, -2.3, -0.4], "range": [4.1, 3.4, 2.9], "range_without_RPBE": [0.2, 0.2, 0.2]}}}, "in_rev-vdW-DF2": {"apart": {"Ti(C2H5)(CH3)Cl2*": "Ti to 4 Al and 1 Ti; C to 1 Al (×2); Cl to 1 Al (×2)", "H*": "H to 1 Al and 2 Ti", "Ti(CH3)Cl2*": "Ti to 4 Al and 1 Ti; C to 1 Al; Cl to 1 Al (×2)", "C2H6*": "no bond to the slab"}, "along_the_path": {"before": {"eV_against_the_top_on_the_structures_mesh": -0.11, "parting_Ti1–C2_Å": 2.19, "forming_C2–H15_Å": 2.1, "bonded": "Ti to 4 Al and 1 Ti; C to 1 Al; Cl to 1 Al (×2); H to 1 Al"}, "top": {"eV_against_the_top_on_the_structures_mesh": 0.0, "parting_Ti1–C2_Å": 2.33, "forming_C2–H15_Å": 1.64, "bonded": "Ti to 4 Al and 1 Ti; C to 1 Al; Cl to 1 Al (×2); H to 1 Al"}, "after": {"eV_against_the_top_on_the_structures_mesh": -1.22, "parting_Ti1–C2_Å": 4.59, "forming_C2–H15_Å": 1.1, "bonded": "Ti to 4 Al and 1 Ti; C to 1 Al; Cl to 1 Al (×2)"}}, "at_the_top": {"bonds_to_the_slab_Å": {"Ti1–Al(s)": [2.73, 2.8, 2.98, 3.14], "Ti1–Ti(s)": [2.9], "C9–Al(s)": [2.1], "Cl13–Al(s)": [2.29], "Cl14–Al(s)": [2.36], "H15–Al(s)": [1.81]}, "own_bonds_Å": {"Ti1–C2": 2.33, "C2–C5": 1.52, "Ti1–C9": 2.42, "Ti1–Cl13": 2.55, "Ti1–Cl14": 2.52, "Ti1–H15": 1.78}, "bader_charge_e": -1.7, "bader_charges_e": {"Ti1": 1.32, "C2": -0.24, "C5": 0.03, "C9": -0.72, "Cl13": -0.8, "Cl14": -0.79}, "work_function_eV": {"clean": 4.29, "with_it": 4.4}, "d_band_centre_of_the_bonded_atoms_when_clean_eV": 1.13, "largest_move_of_a_slab_atom_Å": 0.21, "wavenumbers_cm-1": "585i 46 67 81 101 141 145 150 161 175 185 204 230 243 254 265 273 322 334 400 553 642 687 757 880 942 991 1103 1197 1204 1353 1367 1384 1392 1434 1444 1572 2883 2888 2914 2951 2971 2984 3005 3010", "structure_Å": "Ti1 0.00 0.00 1.63; C2 0.89 1.35 3.30; H3 0.45 2.34 3.10; H4 0.25 0.83 4.03; C5 2.32 1.47 3.80; H6 2.96 2.00 3.07; H7 2.78 0.49 3.98; H8 2.37 2.03 4.75; C9 1.64 -1.64 2.30; H10 1.31 -2.66 2.52; H11 1.25 -1.01 3.12; H12 2.74 -1.58 2.42; Cl13 -2.02 1.35 2.39; Cl14 -1.49 -1.88 2.39; H15 1.44 1.02 1.79; Ti(s) -0.25 -0.22 -1.26; Al(s) 1.78 -1.62 0.20; Al(s) -2.21 -1.67 0.16; Al(s) 1.90 1.16 0.04; Al(s) -2.30 1.16 0.12"}}, "doubts": ["Some of these results are doubtful; see the notes after them."], "notes_on_the_results": {"doubts": ["Ti(CH3)Cl2* has a moment, but r²SCAN+rVV10 would make the whole slab a magnet. So that method ran without spin, and its energy includes rev-vdW-DF2's change with spin, of -0.01 eV.", "Ti(CH3)Cl2* has a moment in RPBE that differs from rev-vdW-DF2's by over 2 μB, so that energy may include the slab's own magnetism."]}, "run_times": ["a search for a fragment's poses with the learned potential PET-MAD (98 atoms): 839 s on 16 vCPUs (Intel Xeon).", "a search for a step's saddles with the learned potential PET-MAD (99 atoms): 1,609 s on 16 vCPUs (Intel Xeon).", "rev-vdW-DF2 search for a saddle and its ends in our DFT code, with the learned potential PET-MAD choosing the steps (99 atoms): 1,181 s on 16 vCPUs (Intel Xeon).", "rev-vdW-DF2 relaxation of a slab in our DFT code (84 atoms): 24 s on 16 vCPUs (AMD EPYC).", "rev-vdW-DF2 single point on a slab in our DFT code, with a search for lower electronic states, 3 runs (84 to 99 atoms): 22 to 315 s each on 16 vCPUs (AMD EPYC).", "r²SCAN+rVV10 single point on a slab in our DFT code, with a search for lower electronic states, 2 runs (84 to 99 atoms): 122 to 163 s each on 16 vCPUs (AMD EPYC).", "optB88-vdW single point on a slab in our DFT code, with a search for lower electronic states, 2 runs (84 to 99 atoms): 37 to 94 s each on 16 vCPUs (AMD EPYC, Intel Xeon).", "RPBE single point on a slab in our DFT code, with a search for lower electronic states, 2 runs (84 to 99 atoms): 27 to 36 s each on 16 vCPUs (AMD EPYC).", "searches for saddles and their ends with a learned potential, and not DFT (99 atoms): 20 s on one shared H100.", "rev-vdW-DF2 force constants of an adsorbate by finite differences in our DFT code, 3 runs (99 atoms): 557 to 980 s each on 16 vCPUs (AMD EPYC, Intel Xeon)."]}